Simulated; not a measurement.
{"formula": "Y4TeSeS2", "space_group": "P2/m", "property": "electric field gradients and quadrupole couplings", "method": {"name": "r²SCAN", "program": "dft", "known_error": "In our tests on 74 crystals, 83 quadrupole couplings of various elements lay typically 10% from the measured ones, and within 25% four times in five, though small ones can be far off."}, "notes": ["The gradients are for atoms at rest. Vzz is the tensor's principal value of largest size. A coupling is the size of eQVzz/h, for the isotope's tabulated quadrupole moment Q (Stone, IAEA, INDC(NDS)-0833, 2021). A site's number counts its element's sites in the structure's order.", "Spin–orbit coupling is left out, which can move the gradients at and beside Te. In our tests it moved some heavy elements' by next to nothing, and Bi's in Bi₂Se₃ by over half."], "caution": "Some of these results are doubtful; see the notes after them.", "values": {"sites": {"Y1": {"Vzz_1e21_V_per_m2": -1.83, "asymmetry": 0.53}, "Y2": {"Vzz_1e21_V_per_m2": 1.74, "asymmetry": 0.13}, "Te": {"Vzz_1e21_V_per_m2": 5.05, "asymmetry": 0.52}, "Se": {"Vzz_1e21_V_per_m2": 3.61, "asymmetry": 0.44}, "S1": {"Vzz_1e21_V_per_m2": -1.02, "asymmetry": 0.32, "Vzz_axis": "at 50° to its shortest bond (to Y)", "isotope": "33S", "quadrupole_coupling_size_MHz": 1.71, "highest_NQR_line_MHz": 0.869}, "S2": {"Vzz_1e21_V_per_m2": -0.37, "asymmetry": 0.23, "Vzz_axis": "at 59° to its shortest bond (to Y)", "isotope": "33S", "quadrupole_coupling_size_MHz": 0.621, "highest_NQR_line_MHz": 0.313}}}, "structure": {"cell": {"a": 7.018, "b": 4.032, "c": 7.137, "beta": 108.97}, "sites": [["Y", "2m", 0.2506, 0, 0.7163], ["Y", "2n", 0.2747, 0.5, 0.2916], ["Te", "1a", 0, 0, 0], ["Se", "1e", 0.5, 0.5, 0], ["S", "1f", 0, 0.5, 0.5], ["S", "1g", 0.5, 0, 0.5]], "relaxed_in": "r²SCAN", "starting_structure": "a calculated one from the Alexandria database"}, "ground_state": {"method": "r²SCAN", "program": "dft", "energy_above_hull_meV_per_atom": 33, "magnetic_order": "none"}, "notes_on_the_results": {"notes": ["By Löwdin's projections, S1's p orbital along the axis of Vzz holds 1.59 electrons, and the two across it 1.56 each on average; S2's p orbital along the axis of Vzz holds 1.56 electrons, and the two across it 1.53 each on average. These counts move charge from anions to cations, so they compare only between sites with like neighbours, and to about 0.03 electron. In our tests an imbalance of under 0.2 electron followed the gradient poorly.", "At Y1, Y2, Te and Se, a coarser mesh of k-points may change the gradient by up to a quarter, or by 0.04 × 10²¹ V/m² where it is small."]}, "run_times": {"this_property": ["r²SCAN single point with electric field gradients, 2 runs (8 atoms): 10 s (960 k-points) and 18 s (1,920 k-points) on 16 vCPUs (AMD EPYC).", "r²SCAN single point (8 atoms, 432 k-points): 11 s on 16 vCPUs (AMD EPYC).", "Together these used 10 vCPU-minutes."]}}